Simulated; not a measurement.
{"material": "amorphous Ba₀.₇Nb₀.₃O₁.₄₅ on GaN", "family": "amorphous insulators on GaN and silicon carbide", "design": {"channel": "GaN", "host": "Ba", "guest": "Nb", "share": 0.3, "nitrogen": 0}, "what": "one cell of amorphous Ba₀.₇Nb₀.₃O₁.₄₅", "formula": "Ba28Nb12O58", "method": "Quenched from the melt with the learned potential PET-MAD, which also gave the vibrations, and relaxed with its cell in r²SCAN (our DFT code). The gap with vibrations is from one snapshot, so its difference from the gap at rest is noisy. A gap is at Γ. It passes over one filled level for every 20 anions, and up to as many empty ones that are spread over fewer than ten atoms. Our DFT code is version 0.2.0, and VASP is version 6.6.1, in our patched build r10. PET-MAD gives forces in two ways, as the gradient of its energy and by a quicker direct prediction, which needn't agree with it. This cell was quenched with the gradient, and the glasses in the method's own check against measurements with the direct forces. The optical permittivity is from r²SCAN in VASP.", "check_against_measurements": {"summary": "Barriers for holes were compared with 18 photoemission values from three groups, mostly of simple oxides on GaN. A change of insulator within one group's values was 0.63 eV off, against 1.03 eV for predicting no change, but among the metal oxides alone it was hardly better than predicting no change. Barriers for electrons failed the same check (1.6 eV off, no better than no change), and oxynitrides, the interface's own dipole and the other properties are unchecked.", "properties": {"barrier for holes": {"bar": "missed, with an error in a change of 0.63 eV, where 0.5 was allowed and predicting no change gives 1.03", "least_change_taken_as_resolved": "0.65 eV"}}, "failed": {"barrier for electrons": "an error in a change of 1.63 eV, against a bar of 0.50 and 1.60 for predicting no change"}}, "known_limit": "Against 12 measured cases on GaN and SiC, ten of this method's conduction edges were within about 0.8 eV, as often high as low. MgO's was about 3 eV too low, and that of an oxide of Al and Ti 1.5 eV too high. So a change in the barrier for electrons between insulators was no better than predicting none.", "caveats": ["By our own rule, a cell is partly crystallised if its cations' strongest Bragg peak is over half a perfect crystal's. Glassy ones have 0.15 to 0.4 of it, and some lie between.", "The hybrid's gaps of these glasses can miss those of real films by about 2 eV either way. Silica's is 9.9 eV against a measured 8.9 (Afanas'ev and Stesmans, 2000), and MgO's barriers on GaN are 2.3 eV for holes and 0.1 for electrons, against a measured 1.2 and 2.8 (Supardan and colleagues, 2019)."], "quench_ps": 13.8, "partly_crystallised": false, "density_g_cm3": 4.583, "optical_permittivity_zz": 3.149, "gap_ev": {"r2scan": 3.121, "hse06": 3.991, "dielectric_dependent_pbe0": 5.258, "dielectric_dependent_pbe0_with_vibrations": 5.237}, "cations": {"Ba": {"anions_around": 5.571, "median_bond_angstrom": 2.714}, "Nb": {"anions_around": 4.667, "median_bond_angstrom": 1.865}}, "largest_force_left_ev_angstrom": 0.049, "structure_from_learned_potential": {"lattice_angstrom": [[12.867, 0.0, 0.0], [0.0, 12.867, 0.0], [0.0, 0.0, 12.867]], "sites_fractional": [["O", 0.2846, 0.9746, 0.034], ["Ba", 0.1501, 0.3343, 0.4634], ["Ba", 0.981, 0.3166, 0.1896], ["Ba", 0.7207, 0.3255, 0.0468], ["O", 0.5554, 0.5162, 0.3541], ["O", 0.9603, 0.3739, 0.6015], ["Nb", 0.2261, 0.8095, 0.7911], ["Ba", 0.4781, 0.089, 0.0486], ["Ba", 0.9299, 0.7957, 0.7906], ["Nb", 0.651, 0.9305, 0.8789], ["O", 0.5274, 0.9058, 0.3872], ["O", 0.8735, 0.4723, 0.0621], ["Ba", 0.7694, 0.4555, 0.3381], ["Ba", 0.7477, 0.6415, 0.0279], ["O", 0.521, 0.0783, 0.568], ["O", 0.5082, 0.9248, 0.9053], ["O", 0.1476, 0.2028, 0.1423], ["O", 0.7204, 0.8989, 0.3038], ["Ba", 0.8871, 0.2428, 0.4942], ["O", 0.9671, 0.9693, 0.8713], ["Ba", 0.5697, 0.4804, 0.5589], ["Ba", 0.704, 0.9315, 0.5356], ["O", 0.9907, 0.4271, 0.3561], ["O", 0.4244, 0.5792, 0.1726], ["O", 0.703, 0.5923, 0.6337], ["Nb", 0.0319, 0.0576, 0.2781], ["O", 0.4925, 0.7289, 0.3234], ["O", 0.1223, 0.7494, 0.7114], ["O", 0.9828, 0.9602, 0.3692], ["Ba", 0.0861, 0.7128, 0.0858], ["O", 0.9264, 0.5824, 0.8613], ["O", 0.3575, 0.252, 0.1297], ["Ba", 0.7186, 0.1253, 0.263], ["O", 0.2012, 0.7909, 0.9319], ["O", 0.7112, 0.0413, 0.9466], ["O", 0.9926, 0.3488, 0.9096], ["Ba", 0.8921, 0.7834, 0.2901], ["O", 0.5258, 0.6401, 0.9418], ["O", 0.8807, 0.9078, 0.6384], ["O", 0.2324, 0.9504, 0.7558], ["Nb", 0.592, 0.846, 0.2646], ["Ba", 0.8885, 0.5422, 0.6482], ["O", 0.8844, 0.6111, 0.3742], ["Nb", 0.5518, 0.5941, 0.2335], ["O", 0.3585, 0.7621, 0.7654], ["Ba", 0.4035, 0.7811, 0.0104], ["O", 0.4155, 0.4096, 0.9362], ["O", 0.3547, 0.0536, 0.206], ["Ba", 0.2848, 0.6398, 0.3071], ["O", 0.543, 0.916, 0.1528], ["O", 0.0333, 0.1808, 0.3514], ["Nb", 0.5178, 0.5024, 0.8946], ["O", 0.731, 0.1292, 0.562], ["O", 0.9006, 0.7606, 0.0928], ["O", 0.0968, 0.5168, 0.0213], ["O", 0.6507, 0.4561, 0.9151], ["O", 0.7286, 0.8093, 0.9005], ["O", 0.5966, 0.208, 0.1394], ["Ba", 0.2197, 0.5862, 0.6025], ["O", 0.2349, 0.2269, 0.8578], ["O", 0.0032, 0.129, 0.6315], ["O", 0.5251, 0.2898, 0.6132], ["O", 0.0769, 0.6654, 0.2874], ["O", 0.3833, 0.6589, 0.4921], ["Ba", 0.5987, 0.6991, 0.7402], ["Ba", 0.373, 0.3205, 0.7407], ["Ba", 0.4991, 0.3277, 0.2575], ["Nb", 0.0285, 0.5686, 0.3903], ["O", 0.1786, 0.5186, 0.4118], ["Ba", 0.1482, 0.0573, 0.9096], ["Nb", 0.6054, 0.2038, 0.528], ["O", 0.0896, 0.9453, 0.1445], ["Ba", 0.0755, 0.2878, 0.7308], ["O", 0.5572, 0.1844, 0.3877], ["Ba", 0.4001, 0.0571, 0.4154], ["O", 0.2737, 0.813, 0.1865], ["Ba", 0.2343, 0.3535, 0.9996], ["Nb", 0.9718, 0.4824, 0.9569], ["O", 0.4926, 0.5128, 0.753], ["Ba", 0.0568, 0.9575, 0.5704], ["O", 0.3473, 0.8787, 0.5039], ["O", 0.6374, 0.5014, 0.1606], ["O", 0.1884, 0.0435, 0.2872], ["O", 0.7988, 0.2966, 0.2326], ["O", 0.69, 0.3257, 0.4814], ["O", 0.2976, 0.2445, 0.3416], ["Nb", 0.2358, 0.948, 0.1651], ["O", 0.034, 0.6156, 0.5275], ["O", 0.9242, 0.0887, 0.1859], ["O", 0.2282, 0.3913, 0.6385], ["Ba", 0.8836, 0.9503, 0.0417], ["Ba", 0.8514, 0.0744, 0.7403], ["Ba", 0.4381, 0.9541, 0.6962], ["O", 0.6449, 0.715, 0.199], ["Nb", 0.2692, 0.1801, 0.2174], ["O", 0.6523, 0.9495, 0.7374], ["O", 0.5423, 0.8029, 0.5799], ["Nb", 0.4501, 0.7853, 0.4715]]}, "structure_after_r2scan": {"lattice_angstrom": [[12.599, 0.052, -0.228], [0.052, 12.814, 0.051], [-0.228, 0.051, 13.218]], "sites_fractional": [["O", 0.2617, 0.9744, 0.0403], ["Ba", 0.1582, 0.3365, 0.4606], ["Ba", 0.9784, 0.3232, 0.2], ["Ba", 0.7098, 0.3307, 0.0619], ["O", 0.5465, 0.5123, 0.3446], ["O", 0.9616, 0.3832, 0.5982], ["Nb", 0.221, 0.792, 0.785], ["Ba", 0.4763, 0.0855, 0.0523], ["Ba", 0.9211, 0.7954, 0.81], ["Nb", 0.6406, 0.9288, 0.876], ["O", 0.5301, 0.9046, 0.3867], ["O", 0.8794, 0.4595, 0.0561], ["Ba", 0.7715, 0.4605, 0.3491], ["Ba", 0.7476, 0.6386, 0.027], ["O", 0.5078, 0.0828, 0.5707], ["O", 0.496, 0.9228, 0.9012], ["O", 0.146, 0.2197, 0.1412], ["O", 0.7233, 0.9038, 0.3], ["Ba", 0.8874, 0.2427, 0.5027], ["O", 0.9626, 0.9727, 0.8817], ["Ba", 0.5697, 0.4835, 0.5529], ["Ba", 0.7048, 0.9299, 0.5393], ["O", 0.9919, 0.4326, 0.3606], ["O", 0.4275, 0.6024, 0.1601], ["O", 0.7105, 0.5948, 0.6288], ["Nb", 0.0275, 0.0578, 0.2898], ["O", 0.5037, 0.7257, 0.3272], ["O", 0.1056, 0.7301, 0.7212], ["O", 0.9786, 0.9628, 0.381], ["Ba", 0.0929, 0.717, 0.0834], ["O", 0.9214, 0.5856, 0.8677], ["O", 0.3621, 0.2533, 0.1279], ["Ba", 0.7238, 0.1266, 0.2786], ["O", 0.2148, 0.7773, 0.9248], ["O", 0.703, 0.0394, 0.942], ["O", 0.0126, 0.3573, 0.8982], ["Ba", 0.8988, 0.7894, 0.2783], ["O", 0.5223, 0.6425, 0.9328], ["O", 0.8742, 0.9048, 0.6524], ["O", 0.2193, 0.9332, 0.7443], ["Nb", 0.5932, 0.8455, 0.2661], ["Ba", 0.9051, 0.558, 0.646], ["O", 0.8876, 0.6211, 0.3678], ["Nb", 0.5551, 0.5967, 0.2303], ["O", 0.3461, 0.7422, 0.737], ["Ba", 0.4052, 0.7787, 0.0233], ["O", 0.4178, 0.4106, 0.9288], ["O", 0.3522, 0.0549, 0.2047], ["Ba", 0.292, 0.6382, 0.3064], ["O", 0.5336, 0.9077, 0.1537], ["O", 0.0297, 0.1824, 0.3599], ["Nb", 0.519, 0.5046, 0.8879], ["O", 0.7286, 0.1282, 0.5685], ["O", 0.903, 0.763, 0.0828], ["O", 0.1016, 0.522, 0.0219], ["O", 0.6549, 0.4605, 0.9186], ["O", 0.7192, 0.8061, 0.8996], ["O", 0.5992, 0.1952, 0.1482], ["Ba", 0.2344, 0.5879, 0.5988], ["O", 0.2442, 0.2213, 0.8512], ["O", 0.9999, 0.1272, 0.6428], ["O", 0.5285, 0.2948, 0.6102], ["O", 0.0819, 0.6646, 0.2813], ["O", 0.3993, 0.6514, 0.4893], ["Ba", 0.602, 0.6958, 0.7357], ["Ba", 0.3835, 0.3148, 0.7399], ["Ba", 0.5062, 0.3203, 0.2677], ["Nb", 0.0343, 0.5748, 0.387], ["O", 0.187, 0.52, 0.4109], ["Ba", 0.1518, 0.0516, 0.8898], ["Nb", 0.6003, 0.2015, 0.5289], ["O", 0.0776, 0.9388, 0.1691], ["Ba", 0.0824, 0.2924, 0.7254], ["O", 0.5522, 0.173, 0.3919], ["Ba", 0.392, 0.0533, 0.4114], ["O", 0.2756, 0.817, 0.1938], ["Ba", 0.2349, 0.3498, 0.991], ["Nb", 0.9763, 0.4825, 0.9556], ["O", 0.4985, 0.5098, 0.7478], ["Ba", 0.0477, 0.9489, 0.5828], ["O", 0.3438, 0.8695, 0.492], ["O", 0.6409, 0.5035, 0.1609], ["O", 0.1868, 0.055, 0.2871], ["O", 0.7924, 0.3059, 0.2423], ["O", 0.6829, 0.3209, 0.4732], ["O", 0.3032, 0.2533, 0.3336], ["Nb", 0.229, 0.9511, 0.1719], ["O", 0.0457, 0.6271, 0.5179], ["O", 0.919, 0.0919, 0.1957], ["O", 0.2366, 0.3899, 0.6345], ["Ba", 0.8795, 0.9584, 0.047], ["Ba", 0.8442, 0.0756, 0.747], ["Ba", 0.4286, 0.9453, 0.6866], ["O", 0.6526, 0.7157, 0.2037], ["Nb", 0.2704, 0.1873, 0.2132], ["O", 0.6428, 0.9483, 0.7383], ["O", 0.545, 0.8052, 0.579], ["Nb", 0.4562, 0.7828, 0.4675]]}, "run_times": ["r²SCAN and HSE06 on the channel's crystal in our DFT code (4 atoms): 11 s on 16 vCPUs (Intel Xeon).", "melt and quench of the insulator on the channel with PET-MAD, 10 runs (275 atoms): 850 to 1,820 s each on 16 vCPUs (AMD EPYC, Intel Xeon).", "r²SCAN relaxation of the stack in our DFT code, 10 runs (365 atoms): 582 to 1,491 s each on 16 vCPUs (Intel Xeon).", "melt, quench and vibrations of the glass with PET-MAD, on its energy's gradient, 6 runs (98 atoms): 3,150 to 3,207 s each on 4 vCPUs (AMD EPYC).", "r²SCAN relaxation of the glass in our DFT code, 6 runs (98 atoms): 204 to 1,724 s each on 16 vCPUs (AMD EPYC, Intel Xeon).", "levels of the glass in our DFT code, once with HSE06 and twice with dielectric-dependent PBE0, 6 runs (98 atoms): 315 to 593 s each on 16 vCPUs (AMD EPYC)."]}